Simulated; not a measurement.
{"formula": "MgIn2TiO6", "space_group": "R3", "property": "orbital make-up of the electronic states", "method": {"name": "r²SCAN, with Löwdin's projections of the states", "program": "our DFT code", "known_error": "In our tests on 61 crystals, our DFT code and VASP agreed within 0.05 eV on a centre and 1 point on a share nine times in ten, but another choice of orbitals often changes a share by 10 to 60% of itself, and typically moves a centre by 0.1 eV, or by 0.3 for an early metal's d and 0.7 for a metal's p."}, "notes": ["Our DFT code projects the states on free atoms' orbitals, made orthogonal by Löwdin's method, and our own script averages over energy, so counts and shares are approximate.", "A shell's centre is the mean energy of the middle 80% of its filled states, over all its element's atoms, and its marks are the means around their 10% and 90% points. Its count includes its share of the bonds, so a formally empty shell has one too.", "What a shell has below the lowest energy that is counted, as in the 2s bands of N, O and F, is left out, so its count can be short.", "Energies are from the valence-band top, and states are counted down to −12 eV, or −17 for In 5s. A shell may have gaps between its marks, so its centre is a mean and needn't be a level. Weight in a distant band can pull a mark far out, and the centre too.", "The shares of the highest filled and the lowest empty state are means over any states that are degenerate with them. Those within 0.3 eV can differ, since a flatter band nearby can outweigh that state.", "The rest of the states lies in shells that aren't named, such as most elements' outer s, or in no orbital, as between the atoms. Most metals' empty p shells aren't projected on, so their neighbours' counts and shares take in part of that weight.", "These states are calculated without spin–orbit coupling, which would split In 5p.", "The remaining notes are on the crystal's structure and ground state.", "In a wide-gap oxide of Ti, V, Nb, Ta, Mo or W, the gap in r²SCAN is typically 0 to 15% below the measured edge of absorption, by our tests."], "values": {"filled_shells": {"In 5s": {"electrons_per_atom": 0.5, "centre_eV": -4.67, "lower_mark_eV": -5.5, "upper_mark_eV": -2.2}, "In 5p": {"electrons_per_atom": 0.7, "centre_eV": -3.02, "lower_mark_eV": -4.4, "upper_mark_eV": -1.2}, "Ti 3d": {"electrons_per_atom": 1.9, "centre_eV": -2.92, "lower_mark_eV": -4.7, "upper_mark_eV": -1.2}, "O 2p": {"electrons_per_atom": 5.0, "centre_eV": -1.95, "lower_mark_eV": -4.2, "upper_mark_eV": -0.4}}, "shares_within_0.3_eV_of_the_valence_band_top_percent": {"O 2p": 95, "Ti 3d": 1, "In 5p": 1, "the rest": 3}, "shares_within_0.3_eV_of_the_conduction_band_bottom_percent": {"Ti 3d": 70, "In 5s": 13, "O 2p": 8, "In 5p": 2, "the rest": 7}, "shares_of_the_highest_filled_state_percent": {"O 2p": 96, "the rest": 3}, "shares_of_the_lowest_empty_state_percent": {"In 5s": 35, "O 2p": 13, "Ti 3d": 13, "In 5p": 1, "the rest": 38}}, "structure": {"cell": {"a": 5.292, "c": 14.084}, "sites": [["Mg", "3a", 0, 0, 0], ["In", "3a", 0, 0, 0.2188], ["In", "3a", 0, 0, 0.7144], ["Ti", "3a", 0, 0, 0.502], ["O", "9b", 0.0045, 0.3776, 0.772], ["O", "9b", 0.0237, 0.7215, 0.6011]], "relaxed_in": "r²SCAN", "starting_structure": "a calculated one from the Alexandria database"}, "ground_state": {"method": "r²SCAN", "program": "our DFT code", "energy_above_hull_meV_per_atom": 54, "magnetic_order": "none"}, "run_times": {"this_property": ["Our DFT code, r²SCAN single point with density of states (10 atoms, 6×6×6 k-mesh, 13×13×13 k-mesh for the density of states): 15 s on 16 vCPUs (AMD EPYC)."]}}